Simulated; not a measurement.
{"formula": "CeVO3", "space_group": "P2_1/c", "property": "magnetic ordering temperature, exchange couplings and magnons", "method": {"name": "r²SCAN+U (U = 1 eV on Ce and 1 eV on V) fit to collinear orders' energies, with a classical Monte Carlo", "program": "The DFT code and UppASD 6.0.2", "known_error": "On oxides and fluorides with a U it was mostly too low, and came within a quarter of the measured ordering temperature for 7 of 9 in our first test but only 1 of 11 in a second, where it gave 0.1 to 2 times the measured one, and it was far too high for a ferromagnetic iodide."}, "notes": ["These values belong to the calculated collinear order, which may well not be the real one, and another order would have others.", "The couplings are from the energies of collinear orders, with the relaxed crystal held. 99 runs were made, in cells of up to 40 atoms. The k-meshes have 36 to 72 points.", "The Curie–Weiss temperature is much rougher than an ordering temperature, and can have the wrong sign where couplings compete.", "With a U the couplings and magnons may still be too strong. Classical spins order too low, which can hide that in the temperature.", "An element's sites are numbered as they come in the structure.", "The remaining notes are on the crystal's structure and ground state.", "In our tests on oxides, the gap in r²SCAN with a U missed measured ones by 0.5 eV on average, and was about as often too wide as too narrow.", "r²SCAN+U can choose the wrong magnetic order, or give one to a crystal that really has none.", "With a U, an order of the d orbitals can distort a crystal far more than it really does."], "caution": "The crystal's structure or ground state is in some doubt; see the notes after the results.", "values": {"curie_temperature_K": null}, "structure": {"cell": {"a": 7.709, "b": 5.515, "c": 5.655, "beta": 90.19}, "sites": [["Ce", "4e", 0.2501, 0.0102, 0.459], ["V", "2a", 0, 0, 0], ["V", "2b", 0.5, 0, 0], ["O", "4e", 0.0419, 0.2108, 0.7023], ["O", "4e", 0.25, 0.5784, 0.5181], ["O", "4e", 0.4574, 0.2016, 0.7134]], "relaxed_in": "r²SCAN+U (U = 1 eV on Ce and 1 eV on V)", "starting_structure": "a measured one from the Crystallography Open Database"}, "measured": ["The measured magnetic order of its V atoms is antiferromagnetic, in a C-type pattern (quoted by Reul et al., arXiv:1205.5048, 2012).", "A real order can be non-collinear, or repeat over a longer distance than any of the few arrangements that are calculated."], "ground_state": {"method": "r²SCAN+U", "program": "dft", "energy_above_hull_meV_per_atom": 0, "magnetic_order": "ferrimagnetic", "kind_of_order_is_decided_in_this_method": false}, "notes_on_the_results": {"notes": ["Because of the f moments of Ce, none of the figures below is given as a value.", "They are fitted to E = −Σ J e·e over pairs of unit vectors, so a positive J favours parallel spins. There are 51 couplings, out to 6.8 Å, which take in those of longer bonds. Of the couplings, 27 are too small to tell from none, and taken as none. The fit has no separate term for 7 bonds within that reach. The fit misses the energies by 0.09 meV per spin, where those energies span 16 meV per spin. The spins are Ce 1.0, V2 2.0 and V1 2.0 μB, by the orders' net moments. Spin–orbit coupling is left out, and the functional describes the f moments of Ce badly, so what follows may be far from the truth.", "The chief couplings in meV, each with the first atom's number of such neighbours and how their spins lie: Ce–V1 +1.2 (1 at 3.23 Å, half opposed), +1.3 (1 at 3.33 Å, half opposed), +0.41 (1 at 3.42 Å, half opposed), +0.7 (1 at 3.62 Å, half opposed), +0.07 (1 at 6.55 Å, half opposed); Ce–V2 +1.4 (1 at 3.24 Å, half opposed), +1.1 (1 at 3.33 Å, half opposed), +0.6 (1 at 3.42 Å, half opposed), +0.7 (1 at 3.61 Å, half opposed), +0.10 (1 at 6.36 Å, half opposed), +0.07 (1 at 6.39 Å, half opposed); V2–V1 +9.3 (2 at 3.85 Å, parallel), −2.0 (4 at 5.52 Å, opposed), +0.17 (2 at 6.73 Å, parallel); Ce–Ce +0.11 (3 at 3.88 Å, parallel), +0.12 (2 at 4.03 Å, parallel); V2–V2 −5.2 (4 at 3.95 Å, opposed), −0.32 (2 at 5.52 Å, parallel), −0.7 (2 at 5.66 Å, parallel); V1–V1 −1.4 (4 at 3.95 Å, opposed), −0.35 (2 at 5.52 Å, parallel), −0.38 (2 at 5.66 Å, parallel).", "All of one atom's couplings add up to: Ce +0.57, V2 +45.8, V1 +31.1 meV. In such a sum each counts as positive where it favours this order. In the model, parallel spins lie 6.8 meV per spin above this order, with the structure held.", "Cooled in UppASD, the model ends in a spiral or canted state, 0.39 meV per spin below this order. That gain is 3.9% of the cooled state's energy. In that state the Ce–V1 pairs at 3.23 Å that are opposed in this order have a mean cosine of +0.42, and the Ce–V2 pairs at 3.24 Å that are opposed in this order have a mean cosine of +0.35.", "In a classical Monte Carlo (UppASD) the cooled state orders at 106 K, against 152 K in mean field. That state isn't the collinear order that was calculated. The Curie–Weiss temperature is +12 K. In a ferrimagnet the Curie–Weiss temperature describes only the susceptibility far above the transition, and says little about the transition itself.", "With the same couplings, quantum spins that all had one S would have mean-field and Curie–Weiss temperatures (S + 1)/S times as large as these classical ones. But the model's moments differ in size, and if the real spins do too, no such factor holds.", "The remaining notes are on the crystal's structure and ground state.", "The crystal's structure is within 0.1 Å of space group Pnma.", "The crystal's relaxation began in space group Pnma with 20 atoms in the primitive cell, and didn't keep that symmetry.", "One compound that might be among its lowest competing phases, Ce₁₆O₂₇ (from the Materials Project, space group P1, with 86 atoms in its primitive cell), went uncalculated, so the energy above the hull may be too low.", "Learned potentials relaxed some other structures of this formula and put them higher, and DFT didn't calculate them, so one may still be lower.", "The magnetic order is undecided, since the lowest states are too close to rank with confidence.", "The gap depends on the order: in r²SCAN+U and on the same k-points, another state, with opposed spins and no net moment, has a gap that is 0.10 eV wider."]}, "run_times": {"this_property": ["r²SCAN+U single point, 98 runs (spin-polarised): from 53 s (20 atoms, 72 k-points) to 27 min (40 atoms, 40 k-points) on 16 vCPUs (AMD EPYC), summing to 14 h.", "r²SCAN+U single point (40 atoms, 45 k-points, spin-polarised): 9.6 min on 32 vCPUs (AMD EPYC).", "UppASD, classical Heisenberg Monte Carlo temperature scan with the model's ground state (8 spins and 86 couplings per cell, supercells of some thousands of spins): 24 s on 16 vCPUs (AMD EPYC).", "Together these used 232 vCPU-hours."]}}